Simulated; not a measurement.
{"material": "A free film of antipolar orthorhombic (Pbca) ZrO2 with (100) faces, 6 layers of cations thick, at -1.5% biaxial strain, bare", "series": ["A free film of antipolar orthorhombic (Pbca) ZrO2 with (100) faces, 6 layers of cations thick, bare. What changes is the strain.", "A free film of ZrO2 with faces that come from the fluorite cube's {100}, 6 layers of cations thick, at -1.5% biaxial strain, bare. What changes is the phase and its face.", "A free film of a compound in the phase antipolar orthorhombic (Pbca) with (100) faces, 6 layers of cations thick, at -1.5% biaxial strain, bare. What changes is the compound."], "method": "Plane-wave PAW DFT in VASP 6.6.1, with static nuclei and a 600 eV cutoff, on a neutral periodic film of Zr12O24 with 14 Å of vacuum and a dipole correction. It was cut from the crystal's r²SCAN+rVV10 structure (indexed on a cell of 10.068, 5.263 and 5.085 Å at 90.0°, 90.0° and 90.0°), with a face of 5.009 × 5.184 Å at 90.0°. Energies are on a 2×2 k-mesh that is shifted off Γ. Levels are on a 2×2 one with Γ, which can miss a band's edge, and so are HSE06's energies, as differences from r²SCAN+rVV10's. One-shot HSE06 is HSE06's energy and levels on r²SCAN+rVV10's orbitals, without self-consistency. There is no vibrational energy, substrate or electrode. The learned potential PET-MAD, with an electrostatic term of ours, relaxed 173 arrangements of a face on 1 cut between the layers of cations, with the inside held, and then 30 whole films. It also relaxed 50 starts made from the forms that like films take at another thickness or strain, in a smaller cell or in a like compound. This film comes from such a start. With steps from PET-MAD, r²SCAN+rVV10 relaxed 7 structures, and this is the lowest that keeps the phase. The others ended +0.23, +0.31, +0.35, -1.11, -1.11 and -1.31 eV from it. No larger cell was searched, and no other phase unless this film or a like one fell into it. Every atom was free, with no symmetry. The other functionals' values are single points on that structure and on its crystal's. By our own marks, a film keeps its phase if at most a twentieth of its middle layers' bonds break, as few are new, and as vectors they lie within 0.35 Å of the crystal's on average. A bond that moves by over 1.2 Å counts as broken.", "known_errors": ["r²SCAN+rVV10's bare surface energies, as means over Wulff shapes, against 17 measured on oxides, nearly all by calorimetry on powders: 28% off on average (our mark is 25%), and 7 are too large in size; the changes between them are 79% off (mark 50%), and 37 of 49 go the right way. This missed our marks. The measurements disagree too: monoclinic ZrO2 has 3.45 J/m² by its heat of solution (Radha et al., 2009), and 1.93 by that of adsorbing water (Drazin and Castro, 2015).", "r²SCAN+rVV10's shifts of the outer atoms, against 18 from diffraction on TiO2, Al2O3, MgO and ZnO: 64% off on average (our mark is 40%), and 12 are too large in size; 16 of 18 have the right sign. This missed our marks.", "The crystals' ionisation energies in HSE06, one-shot or self-consistent, against 9 from photoemission on oxides and GaN: 7% off on average (our mark is 10%), and 3 are too large in size; the changes between them are 71% off (mark 50%), and 24 of 27 go the right way. This missed our marks.", "A search with twice the effort, from another seed, found a lower form, by over 0.02 J/m², in 0 of 40 bare films that keep their phase. The largest gain was 0.00 J/m², or 0% of their mean surface energy.", "The records give the forms so found, but a film with no such start may have missed as much.", "In PBEsol, Quantum ESPRESSO's energies for each area differ from VASP's by 1.1% on average, in 82 of our bare films.", "On average over the 319 of our bare ZrO2 films that had both, one-shot HSE06 differs from self-consistent HSE06 by 0.2% in the energy for each area, +0.05 eV (+0.6%) in the ionisation energy and +0.12 eV (+2.4%) in the gap."], "doubts": ["Some of these results are doubtful; see the notes after them."], "thickness_at_the_crystal's_density_nm": 1.53, "r²SCAN+rVV10_phase": "Of the 44 bonds that its middle has as cut, it has broken 2, and it has made 0 new. As vectors they lie 0.34 Å from the crystal's. The coordination there is 6.2. So it passes our marks. It is only metastable, as another film that was found lies 1.31 eV a cell (109 meV per cation) lower in r²SCAN+rVV10, at the same lattice. Of the 40 bonds that that one's middle has as cut, it has broken 13, and it has made 7 new. As vectors they lie 0.93 Å from the crystal's. The coordination there is 6.4. So it has left its phase, as it was cut. Of the compound's crystals that we calculated, each turned and strained to fit, the nearest to its middle is non-polar orthorhombic (Pbcn), with the atoms a root-mean-square 0.25 Å off, and the next is monoclinic (P2₁/c), at 0.26 Å. That is no close fit.", "energies": {"about": "The film's energy over that of its crystal under the same strain, for the area of its two faces, so it's their mean.", "excess_energy_J_per_m2": {"r²SCAN+rVV10": 2.128, "r²SCAN": 1.839, "PBEsol": 1.811, "LDA": 2.159, "one-shot HSE06": 1.738, "HSE06": 1.735, "spread_as_percent_of_the_main_value": 20}, "the_compound's_usual_phase": "monoclinic (P2₁/c)", "the_film's_energy_over_that_phase's_crystal_meV_per_cation": {"r²SCAN+rVV10": 616.0, "r²SCAN": 562.3, "PBEsol": 542.9, "LDA": 604.2, "one-shot HSE06": 539.7, "HSE06": 539.8}, "its_own_crystal's_part_of_that_meV_per_cation": {"r²SCAN+rVV10": 41.2, "r²SCAN": 65.5, "PBEsol": 53.8, "LDA": 21.0, "one-shot HSE06": 70.3, "HSE06": 71.0}}, "r²SCAN+rVV10_stress": {"about": "The film's stress beyond its crystal's, as the mean of its two faces. It's positive where a face would shrink, and x is along the cell's first axis.", "excess_stress_N_per_m": {"xx": 3.61, "yy": 7.14, "xy": 0.03}, "the_crystal's_own_GPa": {"xx": -6.0, "yy": -6.64, "xy": 0.01}}, "levels_eV": {"the_top's_vacuum_over_the_bottom's": {"r²SCAN+rVV10": -0.01, "r²SCAN": -0.01, "PBEsol": -0.01, "LDA": -0.01, "HSE06": -0.01}, "about_the_edges": "Against the vacuum beside each face. The film's own edges are its last filled and first empty levels, wherever in the film they lie. The crystal's edges are those of the bulk, placed by the mean potential at the middle layers' cations, so they leave out surface states and confinement.", "the_film's_own_edges": {"r²SCAN+rVV10": {"top": {"ionisation_energy": 7.53, "electron_affinity": 3.63}, "bottom": {"ionisation_energy": 7.54, "electron_affinity": 3.64}, "gap": 3.9}, "one-shot HSE06": {"top": {"ionisation_energy": 8.29, "electron_affinity": 3.18}, "bottom": {"ionisation_energy": 8.3, "electron_affinity": 3.19}, "gap": 5.11}, "HSE06": {"top": {"ionisation_energy": 8.25, "electron_affinity": 3.26}, "bottom": {"ionisation_energy": 8.26, "electron_affinity": 3.27}, "gap": 4.99}}, "the_crystal's_edges": {"r²SCAN+rVV10": {"top": {"ionisation_energy": 7.72, "electron_affinity": 3.34}, "bottom": {"ionisation_energy": 7.72, "electron_affinity": 3.35}, "gap": 4.37}, "one-shot HSE06": {"top": {"ionisation_energy": 8.48, "electron_affinity": 2.89}, "bottom": {"ionisation_energy": 8.49, "electron_affinity": 2.89}, "gap": 5.59}, "HSE06": {"top": {"ionisation_energy": 8.47, "electron_affinity": 2.96}, "bottom": {"ionisation_energy": 8.47, "electron_affinity": 2.97}, "gap": 5.51}}}, "r²SCAN+rVV10_structure": {"about": "Coordinations are Hoppe's effective ones, with their weighted bond lengths. An anion's charge is Bader's, with its hydrogens'. A face's anions are those down to 1.2 Å under its outer layer of cations.", "space_group_within_0.05_A": "P2_1", "its_cut_leaves_two_like_faces": true, "the_crystal": {"coordination": 6.9, "bond_A": 2.14, "bader_charge_e": 2.68, "anions": ["8 O on 3 cations at 2.11 Å, -1.34 e", "8 O on 4 cations at 2.17 Å, -1.34 e"]}, "layers_of_cations_from_the_top": {"coordination": [4.9, 6.4, 6.2, 6.2, 6.4, 4.9], "bond_A": [2.067, 2.135, 2.121, 2.121, 2.135, 2.067], "bader_charge_e": [2.6, 2.68, 2.67, 2.67, 2.67, 2.6]}, "spacings_between_them_A": [2.65, 2.57, 2.707, 2.57, 2.649], "their_changes_from_the_crystal's_percent": [-3.0, 8.7, -1.0, 8.7, -3.1], "each_face's_anions_and_any_foreign_ones_inside": {"top": ["2 O on 2 cations at 2.03 Å, -1.27 e", "1 O on 3 cations at 2.10 Å, -1.33 e", "1 O on 4 cations at 2.24 Å, -1.35 e"], "bottom": ["2 O on 2 cations at 2.03 Å, -1.27 e", "1 O on 3 cations at 2.10 Å, -1.33 e", "1 O on 4 cations at 2.24 Å, -1.35 e"]}, "cell_A": [[5.009, 0.0, 0.0], [0.0, 5.184, 0.0], [0.0, 0.0, 29.2]], "fractional_positions": {"O": "0.4866 0.6920 0.7599; 0.9877 0.2115 0.7540; 0.9585 0.7467 0.6960; 0.4686 0.2014 0.6907; 0.4657 0.7067 0.6720; 0.9485 0.2598 0.6620; 0.0186 0.7570 0.5997; 0.5265 0.1938 0.5960; 0.5074 0.6876 0.5876; 0.0541 0.2656 0.5733; 0.6538 0.8785 0.5150; 0.1214 0.6472 0.5094; 0.6212 0.3530 0.4906; 0.1537 0.1217 0.4850; 0.5541 0.7346 0.4267; 0.0072 0.3128 0.4124; 0.0263 0.8066 0.4040; 0.5183 0.2433 0.4003; 0.4481 0.7405 0.3380; 0.9651 0.2936 0.3280; 0.9682 0.7990 0.3093; 0.4578 0.2535 0.3040; 0.4871 0.7887 0.2459; 0.9860 0.3084 0.2401", "Zr": "0.2502 0.9399 0.7275; 0.7357 0.4524 0.7227; 0.7321 0.9438 0.6385; 0.2596 0.4419 0.6302; 0.2836 0.9677 0.5464; 0.7844 0.5192 0.5462; 0.2842 0.4811 0.4538; 0.7834 0.0327 0.4535; 0.7593 0.5585 0.3698; 0.2317 0.0567 0.3615; 0.2351 0.5478 0.2773; 0.7495 0.0603 0.2725"}}, "notes_on_the_results": {"doubts": ["Any faces with which it leaves its phase are passed over, so its faces needn't be those that it has at other thicknesses.", "It may be partway to the polar orthorhombic (Pca2₁) phase, whose crystal, turned and evenly strained, fits its middle better than its own does: the atoms are a root-mean-square 0.23 Å off, against 0.27.", "It lies on another cut of the crystal than the one that breaks the fewest bonds, on which it ended higher or left its phase. Like films may lie on either cut, and a difference between them can be mainly due to that.", "Though it passes our marks, it may lie between the polar and antipolar phases, so its energy and stress aren't counted as its faces' own.", "No barrier towards the lower film was calculated, so this one may only rest on a shoulder on the way there."]}, "run_times": ["a crystal's r²SCAN+rVV10 relaxation in VASP, with steps from PET-MAD, 11 runs (12 to 24 atoms): 274 to 1,537 s each on 16 vCPUs (AMD EPYC, Intel Xeon).", "a search of the faces with the learned potential PET-MAD, 2 runs (36 atoms): 104 to 208 s each on 16 vCPUs (AMD EPYC).", "a film's r²SCAN+rVV10 relaxation in VASP, with steps from PET-MAD, 7 runs (36 atoms): 451 to 2,130 s each on 16 vCPUs (AMD EPYC, Intel Xeon).", "relaxations with the learned potential PET-MAD, 6 runs (36 atoms): 40 to 56 s each on 8 vCPUs (AMD EPYC, Intel Xeon).", "a film's single points in VASP, in r²SCAN+rVV10, r²SCAN, PBEsol and the LDA, with Bader's charges by critic2 (36 atoms): 509 s on 16 vCPUs (Intel Xeon).", "a film's one-shot HSE06 single point in VASP, after one in r²SCAN+rVV10 (36 atoms): 289 s on 16 vCPUs (Intel Xeon).", "a film's HSE06 single point in VASP, after one in r²SCAN+rVV10 (36 atoms): 1,538 s on 32 vCPUs (Intel Xeon).", "a crystal's single points in VASP, in r²SCAN+rVV10, r²SCAN, PBEsol and the LDA, with Bader's charges by critic2, 2 runs (24 atoms): 333 to 571 s each on 8 vCPUs (AMD EPYC).", "a crystal's one-shot HSE06 single point in VASP, after one in r²SCAN+rVV10, 3 runs (24 atoms): 198 to 330 s each on 16 vCPUs (AMD EPYC).", "a crystal's HSE06 single point in VASP, after one in r²SCAN+rVV10, 4 runs (12 to 24 atoms): 1,148 to 4,087 s each on 32 vCPUs (AMD EPYC).", "a crystal's single points in VASP, in r²SCAN+rVV10, r²SCAN, PBEsol and the LDA, with Bader's charges by critic2, 2 runs (12 to 24 atoms): 179 to 523 s each on 16 vCPUs (AMD EPYC).", "a crystal's one-shot HSE06 single point in VASP, after one in r²SCAN+rVV10 (12 atoms): 197 s on 8 vCPUs (AMD EPYC).", "a crystal's r²SCAN+rVV10 relaxation in VASP, with steps from PET-MAD, 2 runs (12 atoms): 330 to 446 s each on 8 vCPUs (Intel Xeon)."]}